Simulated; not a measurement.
{"series": "Ions by the loss of H from MH(NHMe), in the gas", "what_changes": "the central atom, M", "about": "These values are gathered from the members' own records, and the series may have further members that aren't given here. A pair of members is compared in the methods that have both. The methods disagree on it if two put it in opposite orders, each by more than any stated margin, and it's otherwise too close to tell if one is within that margin. Signs are counted likewise. A percentage is null where the mean size is within the margin. Agreement between methods doesn't show that they're right.", "quantities": [{"quantity": "the threshold at 0 K of dissociative attachment, with the electron on what is lost, in eV", "methods_and_checks": ["A threshold is the least energy that an electron has to bring for the parts at rest, with no barrier or resonance calculated, and a negative one means that the step gives out energy. Single points in PySCF, in a triple-zeta basis with diffuse functions (quadruple zeta for CCSD(T)), on ωB97X-D3(BJ) structures, with a shared spin–orbit shift and, unless the value is vertical, zero-point energy. A member may never have been made. Each ion has the lowest form that any start reached. Other isomers weren't searched for, and may lie lower. Thresholds of attachment aren't checked against measurements."], "members": [{"member": "e⁻ + MgH(NHMe) → Mg(NHMe) + H⁻", "ωB97M-V": 2.33, "PBE0-D3(BJ)": 2.2, "r²SCAN-D4": 2.15, "B2GP-PLYP-D3(BJ)": 2.36, "CCSD(T)": 2.26}, {"member": "e⁻ + AlH(NHMe) → Al(NHMe) + H⁻", "ωB97M-V": 0.88, "PBE0-D3(BJ)": 1.24, "r²SCAN-D4": 1.34, "B2GP-PLYP-D3(BJ)": 1.26, "CCSD(T)": 1.05}, {"member": "e⁻ + SiH(NHMe) → Si(NHMe) + H⁻", "ωB97M-V": 2.5, "PBE0-D3(BJ)": 2.47, "r²SCAN-D4": 2.39, "B2GP-PLYP-D3(BJ)": 2.62, "CCSD(T)": 2.5}, {"member": "e⁻ + SeH(NHMe) → Se(NHMe) + H⁻", "ωB97M-V": 1.97, "PBE0-D3(BJ)": 2.07, "r²SCAN-D4": 1.98, "B2GP-PLYP-D3(BJ)": 2.14, "CCSD(T)": 2.08}, {"member": "e⁻ + TeH(NHMe) → Te(NHMe) + H⁻", "ωB97M-V": 1.78, "PBE0-D3(BJ)": 1.88, "r²SCAN-D4": 1.78, "B2GP-PLYP-D3(BJ)": 1.94, "CCSD(T)": 1.86}], "agreement": {"margin": 0.05, "all methods": {"on_each_member's_sign": {"agree": 5, "disagree": 0}, "on_each_pair's_order": {"agree": 10, "disagree": 0}}, "PBE0-D3(BJ) against ωB97M-V": {"on_each_member's_sign": {"agree": 5, "disagree": 0}, "on_each_pair's_order": {"agree": 10, "disagree": 0}, "mean_difference": 0.08, "mean_absolute_difference_as_percent_of_the_mean_size": 7.6, "mean_absolute_difference_in_changes_between_members_as_percent_of_their_mean_size": 29.3}, "r²SCAN-D4 against ωB97M-V": {"on_each_member's_sign": {"agree": 5, "disagree": 0}, "on_each_pair's_order": {"agree": 10, "disagree": 0}, "mean_difference": 0.036, "mean_absolute_difference_as_percent_of_the_mean_size": 8.0, "mean_absolute_difference_in_changes_between_members_as_percent_of_their_mean_size": 36.9}, "B2GP-PLYP-D3(BJ) against ωB97M-V": {"on_each_member's_sign": {"agree": 5, "disagree": 0}, "on_each_pair's_order": {"agree": 10, "disagree": 0}, "mean_difference": 0.172, "mean_absolute_difference_as_percent_of_the_mean_size": 9.1, "mean_absolute_difference_in_changes_between_members_as_percent_of_their_mean_size": 19.8}, "CCSD(T) against ωB97M-V": {"on_each_member's_sign": {"agree": 5, "disagree": 0}, "on_each_pair's_order": {"agree": 10, "disagree": 0}, "mean_difference": 0.058, "mean_absolute_difference_as_percent_of_the_mean_size": 4.5, "mean_absolute_difference_in_changes_between_members_as_percent_of_their_mean_size": 15.6}}}, {"quantity": "the threshold at 0 K of dissociative ionisation, in eV", "methods_and_checks": ["A threshold is the least energy that an electron has to bring for the parts at rest, with no barrier or resonance calculated, and a negative one means that the step gives out energy. Single points in PySCF, in a triple-zeta basis with diffuse functions (quadruple zeta for CCSD(T)), on ωB97X-D3(BJ) structures, with a shared spin–orbit shift and, unless the value is vertical, zero-point energy. A member may never have been made. Each ion has the lowest form that any start reached. Other isomers weren't searched for, and may lie lower. The check that follows covers only the members that are marked as within it. On 16 measured thresholds of dissociative ionisation (of halomethanes, three hydrides and three carbonyls), ωB97M-V is off by a mean of 0.25 eV (2.1%), which passes the limit of 3% that was set beforehand, as do its trends."], "members": [{"member": "e⁻ + MgH(NHMe) → Mg(NHMe)⁺ + H + 2 e⁻", "ωB97M-V": 10.0, "PBE0-D3(BJ)": 9.9, "r²SCAN-D4": 9.94, "B2GP-PLYP-D3(BJ)": 9.88, "CCSD(T)": 9.98}, {"member": "e⁻ + SiH(NHMe) → Si(NHMe)⁺ + H + 2 e⁻", "ωB97M-V": 9.7, "PBE0-D3(BJ)": 9.82, "r²SCAN-D4": 9.89, "B2GP-PLYP-D3(BJ)": 9.71, "CCSD(T)": 9.84}, {"member": "e⁻ + SeH(NHMe) → Se(NHMe)⁺ + H + 2 e⁻", "ωB97M-V": 10.83, "PBE0-D3(BJ)": 10.81, "r²SCAN-D4": 10.79, "B2GP-PLYP-D3(BJ)": 10.67, "CCSD(T)": 10.75}, {"member": "e⁻ + TeH(NHMe) → Te(NHMe)⁺ + H + 2 e⁻", "note": "The triplet of Te(NHMe)⁺ lies too close to its singlet to be sure of its spin. In ωB97M-V, Te(NHMe)⁺ is a mixture of spins (⟨S²⟩ is 0.38, against 0.00 for a pure singlet), and no energy is corrected for that.", "ωB97M-V": 10.32, "PBE0-D3(BJ)": 10.23, "r²SCAN-D4": 10.19, "B2GP-PLYP-D3(BJ)": 10.16, "CCSD(T)": 10.25}], "agreement": {"margin": 0.05, "all methods": {"on_each_member's_sign": {"agree": 4, "disagree": 0}, "on_each_pair's_order": {"agree": 5, "disagree": 0, "too_close_to_tell": 1}}, "PBE0-D3(BJ) against ωB97M-V": {"on_each_member's_sign": {"agree": 4, "disagree": 0}, "on_each_pair's_order": {"agree": 6, "disagree": 0}, "mean_difference": -0.0225, "mean_absolute_difference_as_percent_of_the_mean_size": 0.8, "mean_absolute_difference_in_changes_between_members_as_percent_of_their_mean_size": 19.7}, "r²SCAN-D4 against ωB97M-V": {"on_each_member's_sign": {"agree": 4, "disagree": 0}, "on_each_pair's_order": {"agree": 5, "disagree": 0, "too_close_to_tell": 1}, "mean_difference": -0.01, "mean_absolute_difference_as_percent_of_the_mean_size": 1.0, "mean_absolute_difference_in_changes_between_members_as_percent_of_their_mean_size": 26.4}, "B2GP-PLYP-D3(BJ) against ωB97M-V": {"on_each_member's_sign": {"agree": 4, "disagree": 0}, "on_each_pair's_order": {"agree": 6, "disagree": 0}, "mean_difference": -0.107, "mean_absolute_difference_as_percent_of_the_mean_size": 1.1, "mean_absolute_difference_in_changes_between_members_as_percent_of_their_mean_size": 14.8}, "CCSD(T) against ωB97M-V": {"on_each_member's_sign": {"agree": 4, "disagree": 0}, "on_each_pair's_order": {"agree": 6, "disagree": 0}, "mean_difference": -0.0075, "mean_absolute_difference_as_percent_of_the_mean_size": 0.8, "mean_absolute_difference_in_changes_between_members_as_percent_of_their_mean_size": 19.1}}}, {"quantity": "the threshold at 0 K of dissociative attachment, with the electron on what remains, in eV", "methods_and_checks": ["A threshold is the least energy that an electron has to bring for the parts at rest, with no barrier or resonance calculated, and a negative one means that the step gives out energy. Single points in PySCF, in a triple-zeta basis with diffuse functions (quadruple zeta for CCSD(T)), on ωB97X-D3(BJ) structures, with a shared spin–orbit shift and, unless the value is vertical, zero-point energy. A member may never have been made. Each ion has the lowest form that any start reached. Other isomers weren't searched for, and may lie lower. Thresholds of attachment aren't checked against measurements."], "members": [{"member": "e⁻ + MgH(NHMe) → Mg(NHMe)⁻ + H", "ωB97M-V": 1.97, "PBE0-D3(BJ)": 1.75, "r²SCAN-D4": 1.87, "B2GP-PLYP-D3(BJ)": 1.88, "CCSD(T)": 1.87}, {"member": "e⁻ + SiH(NHMe) → Si(NHMe)⁻ + H", "note": "The methods disagree on the spin of Si(NHMe)⁻: the singlet is lower in ωB97M-V, by up to 0.05 eV. The relaxed Si(NHMe)⁻ is taken as the triplet in every method.", "ωB97M-V": 3.3, "PBE0-D3(BJ)": 2.92, "r²SCAN-D4": 2.87, "B2GP-PLYP-D3(BJ)": 3.15, "CCSD(T)": 3.16}, {"member": "e⁻ + SeH(NHMe) → Se(NHMe)⁻ + H", "ωB97M-V": 1.4, "PBE0-D3(BJ)": 1.39, "r²SCAN-D4": 1.38, "B2GP-PLYP-D3(BJ)": 1.35, "CCSD(T)": 1.37}, {"member": "e⁻ + TeH(NHMe) → Te(NHMe)⁻ + H", "ωB97M-V": 0.99, "PBE0-D3(BJ)": 0.97, "r²SCAN-D4": 0.97, "B2GP-PLYP-D3(BJ)": 0.95, "CCSD(T)": 0.96}], "agreement": {"margin": 0.05, "all methods": {"on_each_member's_sign": {"agree": 4, "disagree": 0}, "on_each_pair's_order": {"agree": 6, "disagree": 0}}, "PBE0-D3(BJ) against ωB97M-V": {"on_each_member's_sign": {"agree": 4, "disagree": 0}, "on_each_pair's_order": {"agree": 6, "disagree": 0}, "mean_difference": -0.157, "mean_absolute_difference_as_percent_of_the_mean_size": 8.2, "mean_absolute_difference_in_changes_between_members_as_percent_of_their_mean_size": 17.5}, "r²SCAN-D4 against ωB97M-V": {"on_each_member's_sign": {"agree": 4, "disagree": 0}, "on_each_pair's_order": {"agree": 6, "disagree": 0}, "mean_difference": -0.142, "mean_absolute_difference_as_percent_of_the_mean_size": 7.4, "mean_absolute_difference_in_changes_between_members_as_percent_of_their_mean_size": 17.5}, "B2GP-PLYP-D3(BJ) against ωB97M-V": {"on_each_member's_sign": {"agree": 4, "disagree": 0}, "on_each_pair's_order": {"agree": 6, "disagree": 0}, "mean_difference": -0.0825, "mean_absolute_difference_as_percent_of_the_mean_size": 4.3, "mean_absolute_difference_in_changes_between_members_as_percent_of_their_mean_size": 4.9}, "CCSD(T) against ωB97M-V": {"on_each_member's_sign": {"agree": 4, "disagree": 0}, "on_each_pair's_order": {"agree": 6, "disagree": 0}, "mean_difference": -0.075, "mean_absolute_difference_as_percent_of_the_mean_size": 3.9, "mean_absolute_difference_in_changes_between_members_as_percent_of_their_mean_size": 5.3}}}]}